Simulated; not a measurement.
{"formula": "KYbAsS4", "space_group": "P2_1/m", "property": "electric field gradients and quadrupole couplings", "method": {"name": "r²SCAN+rVV10", "program": "dft", "known_error": "In our tests on 74 crystals, none a known magnet or with a U, 83 quadrupole couplings lay typically 10% from the measured ones, but small ones can be far off, and in four salts with nearly degenerate d orbitals Fe's Mössbauer splittings were mostly 1.6 to 3 times too large."}, "notes": ["The gradients are for atoms at rest. Vzz is the tensor's principal value of largest size. A coupling is the size of eQVzz/h, for the isotope's tabulated quadrupole moment Q (Stone, IAEA, INDC(NDS)-0833, 2021). A site's number counts its element's sites in the structure's order.", "Spin–orbit coupling is left out, which can move the gradients at and beside Yb. In our tests it moved some heavy elements' by next to nothing, and Bi's in Bi₂Se₃ by over half.", "The gradients are those of the magnetic state, whose order, uneven filling of the orbitals or slight distortion can give a site a gradient or an asymmetry that the structure's symmetry forbids. Where it makes a site's atoms differ, the largest is given. An NQR line leaves out the hyperfine field of that order, which would split it.", "The remaining notes are on the crystal's structure and ground state.", "r²SCAN binds trivalent Yb too weakly, by about 0.6 eV for each Yb atom beyond its usual error, and divalent YbCl₂ by 0.4, in our tests against measurement.", "r²SCAN puts ytterbium's filled 4f states too high, so the real gap may be much wider than r²SCAN's.", "r²SCAN+rVV10 can choose the wrong magnetic order, or give one to a crystal that really has none."], "caution": "Some of these results are doubtful; see the notes after them.", "structure": {"cell": {"a": 6.527, "b": 6.624, "c": 8.507, "beta": 107.67}, "sites": [["K", "2e", 0.2418, 0.25, 0.4383], ["Yb", "2e", 0.2716, 0.25, 0.9473], ["As", "2e", 0.7181, 0.25, 0.8191], ["S", "2e", 0.9224, 0.25, 0.0746], ["S", "2e", 0.9188, 0.25, 0.6562], ["S", "4f", 0.5035, 0.0088, 0.2197]], "relaxed_in": "r²SCAN+rVV10", "starting_structure": "a calculated one from the Open Quantum Materials Database"}, "values": {"sites": {"K": {"Vzz_1e21_V_per_m2": 0.97, "asymmetry": 0.04, "isotope": "39K", "quadrupole_coupling_size_MHz": 1.41, "highest_NQR_line_MHz": 0.705}, "Yb": {"Vzz_1e21_V_per_m2": null}, "As": {"Vzz_1e21_V_per_m2": -0.72, "asymmetry": 0.06, "Vzz_axis": "towards a neighbouring S", "isotope": "75As", "quadrupole_coupling_size_MHz": 5.42, "highest_NQR_line_MHz": 2.71}, "S1": {"Vzz_1e21_V_per_m2": 19.5, "asymmetry": 0.01, "isotope": "33S", "quadrupole_coupling_size_MHz": 32.7, "highest_NQR_line_MHz": 16.4}, "S2": {"Vzz_1e21_V_per_m2": 20.2, "asymmetry": 0.06, "isotope": "33S", "quadrupole_coupling_size_MHz": 33.9, "highest_NQR_line_MHz": 17.0}, "S3": {"Vzz_1e21_V_per_m2": 19.5, "asymmetry": 0.03, "isotope": "33S", "quadrupole_coupling_size_MHz": 32.7, "highest_NQR_line_MHz": 16.3}}}, "ground_state": {"method": "r²SCAN+rVV10", "program": "dft", "energy_above_hull_meV_per_atom": 53, "magnetic_order": "antiferromagnetic", "kind_of_order_is_decided_in_this_method": false}, "notes_on_the_results": {"notes": ["In 10²¹ V/m², Vzz comes out as +11.1 (asymmetry 0.95) at Yb. That isn't given as a value, since the f shell may be partly filled, and this calculation can't be relied on for which of its orbitals are filled.", "By Löwdin's projections, As's p orbital along the axis of Vzz holds 0.91 electrons, and the two across it 0.91 each on average. These counts move charge from anions to cations, so they compare only between sites with like neighbours, and to about 0.03 electron. In our tests an imbalance of under 0.2 electron followed the gradient poorly.", "Where the asymmetry is near 1, Vzz's sign and axis say little.", "The remaining notes are on the crystal's structure and ground state.", "The magnetic order is undecided, since the lowest states are too close to rank with confidence. DFT often gives a metal weak moments that the real one lacks, so this one's may not be real.", "Its moment on Yb probably comes from its 4f states lying too high, since divalent Yb has none."]}, "run_times": {"this_property": ["r²SCAN+rVV10 single point with electric field gradients, 2 runs (28 atoms, spin-polarised): 2.7 min (144 k-points) and 5.2 min (80 k-points) on 16 vCPUs.", "r²SCAN+rVV10 single point (28 atoms, 144 k-points, spin-polarised): 6.5 min on 16 vCPUs (Intel Xeon).", "Together these used 3.9 vCPU-hours."]}}